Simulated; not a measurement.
{"formula": "Ni3Cu2", "space_group": "R-3m", "property": "orbital make-up of the electronic states", "method": {"name": "r²SCAN, with Löwdin's projections of the states", "program": "our DFT code", "known_error": "In our tests on 61 crystals, our DFT code and VASP agreed within 0.05 eV on a centre and 1 point on a share nine times in ten, but another choice of orbitals often changes a share by 10 to 60% of itself, and typically moves a centre by 0.1 eV, or by 0.3 for an early metal's d and 0.7 for a metal's p."}, "notes": ["Our DFT code projects the states on free atoms' orbitals, made orthogonal by Löwdin's method, and our own script averages over energy, so counts and shares are approximate.", "A shell's centre is the mean energy of the middle 80% of its filled states, over all its element's atoms, and its marks are the means around their 10% and 90% points. Its count includes its share of the bonds, so a formally empty shell has one too.", "Energies are from the Fermi level, and states are counted down to −12 eV. A shell may have gaps between its marks, so its centre is a mean and needn't be a level. Weight in a distant band can pull a mark far out, and the centre too.", "Densities of states are of both spins, and are converged to about 5%, except beside narrow peaks and in dips. Those at the Fermi level are averaged over about 0.1 eV, so beside a steep edge they take in its tail.", "The rest of the states lies in shells that aren't named, such as most elements' outer s, or in no orbital, as between the atoms. Most metals' empty p shells aren't projected on, so their neighbours' counts and shares take in part of that weight.", "The remaining notes are on the crystal's structure and ground state.", "r²SCAN can give a metal moments that are too large, or that the real one lacks, and can choose the wrong order."], "caution": "The crystal's structure or ground state is in some doubt; see the notes after the results.", "values": {"filled_shells": {"Ni 3d": {"electrons_per_atom": 8.8, "centre_eV": -2.03, "lower_mark_eV": -4.1, "upper_mark_eV": -0.6}, "Cu 3d": {"electrons_per_atom": 9.8, "centre_eV": -3.03, "lower_mark_eV": -4.6, "upper_mark_eV": -1.4}}, "states_at_the_fermi_level_per_eV_per_atom": 1.05, "mean_states_per_eV_per_atom_in_ranges_from_the_fermi_level": {"−1.5 to 0 eV": 1.76, "−0.3 to 0 eV": 0.88, "0 to 0.3 eV": 0.95, "0 to 1.5 eV": 0.48}, "shares_at_the_fermi_level_percent": {"Ni 3d": 83, "Cu 3d": 7, "the rest": 10}, "states_at_the_fermi_level_per_eV_per_atom_of_its_element": {"Ni 3d": 1.44, "Cu 3d": 0.18}}, "structure": {"cell": {"a": 2.477, "c": 30.571}, "sites": [["Ni", "3a", 0, 0, 0], ["Ni", "6c", 0, 0, 0.199], ["Cu", "6c", 0, 0, 0.4002]], "relaxed_in": "r²SCAN", "starting_structure": "a calculated one from the Alexandria database"}, "ground_state": {"method": "r²SCAN", "program": "our DFT code", "energy_above_hull_meV_per_atom": 39, "magnetic_order": "ferromagnetic", "kind_of_order_is_decided_in_this_method": false}, "notes_on_the_results": {"notes": ["Within 1.5 eV of the Fermi level the density of states, per eV and atom and averaged over about 0.1 eV, is highest (2.50) at −1.20 eV. Within 1.5 eV of the Fermi level it is lowest (0.29) at the upper end of that range.", "The remaining notes are on the crystal's structure and ground state.", "Another structure of this formula, one from Alexandria in space group R-3m too but with its atoms arranged differently, lies 19 meV per atom below the crystal.", "The magnetic order is undecided, since the lowest states are too close to rank with confidence."]}, "run_times": {"this_property": ["Our DFT code, r²SCAN single point with density of states, 2 runs (5 atoms, 30×30×30 k-mesh for the density of states, spin-polarised): 90 s (16×16×16 k-mesh) and 3.6 min (25×25×25 k-mesh) on 16 vCPUs (AMD EPYC)."]}}